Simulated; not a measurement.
{"formula": "Mn(PF6)2", "space_group": "P-1", "property": "band gap", "method": {"name": "HSE06, without phonons or spin–orbit coupling", "program": "dft"}, "notes": ["Whether the gap is direct is judged in the zone of the magnetic cell, which is twice as large as the crystal's primitive cell and folds its bands.", "Excitations within a partly filled d shell can absorb light far below this gap.", "The remaining notes are on the crystal's structure and ground state.", "r²SCAN+U+rVV10 can choose the wrong magnetic order, or give one to a crystal that really has none."], "values": {"band_gap_eV": 7.36, "gap_type": "direct", "least_direct_gap_eV": 7.36, "sizes_of_the_largest_moments_within_atomic_spheres_μB": {"Mn": 4.32}}, "structure": {"cell": {"a": 4.787, "b": 5.199, "c": 8.165, "alpha": 74.35, "beta": 90.19, "gamma": 62.11}, "sites": [["Mn", "1a", 0, 0, 0], ["P", "2i", 0.2504, 0.5103, 0.7375], ["F", "2i", -0.0039, 0.7179, 0.574], ["F", "2i", 0.0045, 0.712, 0.8562], ["F", "2i", 0.0791, 0.2895, 0.788], ["F", "2i", 0.4157, 0.7145, 0.7163], ["F", "2i", 0.5057, 0.714, 0.3522], ["F", "2i", 0.5039, 0.7171, 0.0714]], "relaxed_in": "r²SCAN+U+rVV10 (U = 1.7 eV on Mn)", "starting_structure": "a guess, made by putting other elements into another crystal's structure, and relaxing or resizing it with learned potentials"}, "ground_state": {"method": "r²SCAN+U+rVV10", "program": "dft", "energy_above_hull_meV_per_atom": 0, "band_gap_eV": 6.08, "magnetic_order": "antiferromagnetic"}, "notes_on_the_results": {"on_the_method": {"known_error": "We have no test on such salts of divalent manganese, and in our tests on ten ionic halides without moments, to which it gave 4 to 6 eV, HSE06 was 1.1 to 2.6 eV narrower than the measured band gap."}}, "run_times": {"this_property": ["HSE06 single point with band energies (30 atoms, 16 k-points, bands at 5 k-points, spin-polarised): 54 s on 16 vCPUs (AMD EPYC)."]}}